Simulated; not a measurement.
{"formula": "Ca4CuP3", "space_group": "P6_3/mmc", "property": "dielectric response", "method": {"name": "r²SCAN perturbation theory, at 0 K", "program": "dft", "known_error": "In our tests against measurements, in r²SCAN, electronic permittivities over 5, in transition metals' compounds, were typically 16% too high (12 crystals), and static ones under 20 in those compounds were 13% off (10, mostly measured at room temperature)."}, "notes": ["In our tests on crystals that have gaps under 1.5 eV and no Pb or Bi, the electronic permittivity was up to 40% off.", "Our six compounds of Cu had electronic permittivities 15 to 38% too high.", "The indices and the reflectance, at normal incidence, hold well below the gap and above the vibrations, and the polarisability is by Clausius and Mossotti's relation. A single permittivity is a mean over directions, and the single index and the reflectance follow from the mean electronic permittivity. The principal indices are listed lowest first, and the birefringence is their spread.", "Tensors have x along a and y in the plane of a and b, and a Born tensor is that of the atom at its site's listed position, with a row for each direction of the field. An element's sites are numbered in the structure's order.", "The listed frequencies are harmonic, at Γ and transverse, with each degenerate set given once. Stability away from Γ wasn't calculated."], "caution": "Some of these results are doubtful; see the notes after them.", "structure": {"cell": {"a": 4.349, "c": 22.825}, "sites": [["Ca", "4e", 0, 0, 0.1684], ["Ca", "4f", "1/3", "2/3", 0.5496], ["Cu", "2c", "1/3", "2/3", 0.25], ["P", "2d", "1/3", "2/3", 0.75], ["P", "4f", "1/3", "2/3", 0.0924]], "relaxed_in": "r²SCAN", "starting_structure": "a calculated one from the Open Quantum Materials Database"}, "values": {"static_permittivity": 16.5, "electronic_permittivity": 8.29, "ionic_permittivity": 8.19, "refractive_index": 2.88, "principal_refractive_indices": [2.771, 2.932, 2.932], "birefringence": 0.161, "reflectance_below_the_gap": 0.235, "electronic_polarisability_Å3_per_formula_unit": 31.6, "static_permittivity_tensor": [[15.7, 0, 0], [0, 15.7, 0], [0, 0, 18.0]], "electronic_permittivity_tensor": [[8.6, 0, 0], [0, 8.6, 0], [0, 0, 7.68]], "born_charges_e": [{"site": "Ca1", "mean": 2.29, "tensor": [[2.33, 0, 0], [0, 2.33, 0], [0, 0, 2.22]]}, {"site": "Ca2", "mean": 1.88, "tensor": [[1.84, 0, 0], [0, 1.84, 0], [0, 0, 1.96]]}, {"site": "Cu", "mean": 0.69, "tensor": [[0.86, 0, 0], [0, 0.86, 0], [0, 0, 0.34]]}, {"site": "P1", "mean": -2.96, "tensor": [[-3.23, 0, 0], [0, -3.23, 0], [0, 0, -2.43]]}, {"site": "P2", "mean": -3.04, "tensor": [[-2.99, 0, 0], [0, -2.99, 0], [0, 0, -3.14]]}], "infrared_active_frequencies_cm-1": [85, 95, 147, 158, 180, 199, 254, 321], "permittivity_that_each_adds": [0.09, 0.02, 0.19, 1.77, 3.18, 1.63, 0.03, 1.27], "other_optical_frequencies_cm-1": [49, 54, 58, 79, 99, 110, 118, 133, 148, 156, 158, 181, 185, 238, 240, 248, 276, 279, 285, 319, 319, 321], "highest_polar_longitudinal_frequency_cm-1": 363}, "ground_state": {"method": "r²SCAN", "program": "dft", "energy_above_hull_meV_per_atom": 105, "magnetic_order": "none"}, "notes_on_the_results": {"notes": ["The k-mesh may be coarse for the vibrations. It wasn't refined further, since a small error in their forces would change the static permittivity by under 4%.", "The least direct gap is only 1.33 eV in r²SCAN, whose gaps are usually too narrow, so the electronic permittivity and the figures that grow with it may be too large. In our tests r²SCAN's ε∞ was 7% above measurement in GaAs, but 29% in Cu₂O, whose band edge has d states.", "Of the 8.19 that the ions add to the mean permittivity, 3.18 comes from the vibration at 180 cm⁻¹ (kinetic energy 74% P and 23% Ca), 1.77 from that at 158 cm⁻¹ (63% P and 31% Ca) and 1.63 from that at 199 cm⁻¹ (55% Ca and 41% P). The lowest vibration that adds 0.1 or more is at 147 cm⁻¹ (63% Ca, 22% Cu and 15% P), and adds 0.19. The polar vibrations' mean frequency, weighted by what each adds and taken over inverse squares, is 186 cm⁻¹. That leaves out those under 95 cm⁻¹, which together add only 0.09.", "The lowest optical vibration's kinetic energy is 47% Cu, 32% Ca and 21% P, and the highest one's 61% P and 39% Ca.", "The structure's symmetry forbids piezoelectricity.", "The remaining notes are on the crystal's structure and ground state.", "At its size, the gap in r²SCAN is typically 20 to 40% too narrow, by our tests, and can be under half the real one."]}, "run_times": {"this_property": ["r²SCAN DFPT Γ-point phonons, permittivity and Born charges with their ground state (16 atoms, 98 k-points, 363-point k-mesh for the density and further k-points of its own for the field's response): 3.6 min on 16 vCPUs (Intel Xeon)."]}}